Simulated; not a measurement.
{"formula": "NH4FeBr3", "space_group": "P1", "property": "band gap", "method": {"name": "HSE06, without phonons or spin–orbit coupling", "program": "dft", "known_error": "In our tests on 44 magnetic insulators of 3d metals, HSE06 missed the measured gap, mostly an edge of absorption, by 0.7 eV on average, and was usually too wide."}, "notes": ["Whether the gap is direct is judged in the zone of the magnetic cell, which is twice as large as the crystal's primitive cell and folds its bands.", "Excitations within a partly filled d shell can absorb light far below this gap.", "The remaining notes are on the crystal's structure and ground state.", "r²SCAN+U+rVV10 can choose the wrong magnetic order, or give one to a crystal that really has none.", "With a U, an order of the d orbitals can distort a crystal far more than it really does."], "structure": {"cell": {"a": 6.373, "b": 7.269, "c": 7.359, "alpha": 60.9, "beta": 85.46, "gamma": 83.7}, "sites": [["N", "1a", 0, 0, 0], ["N", "1a", 0.4675, 0.6527, 0.7014], ["H", "1a", 0.0056, 0.1304, 0.8542], ["H", "1a", 0.1313, 0.9839, 0.0795], ["H", "1a", 0.3206, 0.6157, 0.7711], ["H", "1a", 0.4704, 0.6623, 0.5568], ["H", "1a", 0.4975, 0.796, 0.6871], ["H", "1a", 0.5767, 0.5361, 0.7935], ["H", "1a", 0.868, 0.0213, 0.0796], ["H", "1a", 0.9936, 0.8648, 0.9881], ["Fe", "1a", 0.2465, 0.326, 0.3556], ["Fe", "1a", 0.7477, 0.3227, 0.3572], ["Br", "1a", 0.0045, 0.5195, 0.0212], ["Br", "1a", 0.0393, 0.0006, 0.4798], ["Br", "1a", 0.4572, 0.6535, 0.226], ["Br", "1a", 0.4917, 0.1315, 0.684], ["Br", "1a", 0.5459, 0.185, 0.1629], ["Br", "1a", 0.9493, 0.4705, 0.5417]], "relaxed_in": "r²SCAN+U+rVV10 (U = 2.5 eV on Fe)", "starting_structure": "a calculated one from the Materials Project"}, "values": {"band_gap_eV": 3.83, "gap_type": "direct", "least_direct_gap_eV": 3.83, "sizes_of_the_largest_moments_within_atomic_spheres_μB": {"Fe": 3.62}}, "ground_state": {"method": "r²SCAN+U+rVV10", "program": "dft", "energy_above_hull_meV_per_atom": 5, "band_gap_eV": 3.17, "magnetic_order": "antiferromagnetic"}, "notes_on_the_results": {"notes": ["The remaining notes are on the crystal's structure and ground state.", "The crystal's relaxation began in space group P6_3 with 18 atoms in the primitive cell, and didn't keep that symmetry."]}, "run_times": {"this_property": ["HSE06 single point with band energies (36 atoms, 12 k-points, bands at 6 k-points, spin-polarised): 1.9 min on 16 vCPUs (AMD EPYC)."]}}